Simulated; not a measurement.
{"formula": "Ca2Au3Ga4Al", "space_group": "P-4m2", "property": "Bader charges", "method": {"name": "r²SCAN, with Bader's analysis of the density", "program": "our DFT code", "known_error": "In our tests on over 100 crystals, our DFT code's and VASP's mean charges of an element differed by 0.01 e in the median, and by about 0.3 e at most, in perchlorates, where our DFT code's match a calculation with all the electrons."}, "notes": ["Sites are numbered by element in the order of the structure's list, and are given only where an element's atoms differ by 0.05 e or more.", "A Bader charge is not an oxidation state: in a salt it's usually smaller, and in an alloy it also counts how the atoms share the space.", "Our own script averages the atoms' charges, and gives any maximum of the density on a bond between two like atoms of a non-metal or metalloid to those atoms.", "Electrons between the atoms, as in an electride, count as an atom's unless the density has a maximum there.", "The values leave out spin–orbit coupling."], "values": {"mean_charges_e": {"Ca": 1.44, "Au": -1.3, "Ga": -0.04, "Al": 1.18}, "charges_of_unlike_sites_e": {"Ga1": 0.39, "Ga2": 0.39, "Ga3": -0.46}, "mean_basin_volumes_Å3": {"Ca": 14.2, "Au": 27.7, "Ga": 18.7, "Al": 12.3}}, "structure": {"cell": {"a": 4.184, "c": 11.35}, "sites": [["Ca", "2g", 0, 0.5, 0.2485], ["Au", "1a", 0, 0, 0], ["Au", "2g", 0, 0.5, 0.6389], ["Ga", "1c", 0.5, 0.5, 0.5], ["Ga", "1d", 0, 0, 0.5], ["Ga", "2g", 0, 0.5, 0.8608], ["Al", "1b", 0.5, 0.5, 0]], "relaxed_in": "r²SCAN", "starting_structure": "a calculated one from the Alexandria database"}, "ground_state": {"method": "r²SCAN", "program": "our DFT code", "energy_above_hull_meV_per_atom": 21, "magnetic_order": "none"}, "run_times": {"this_property": ["Our DFT code, r²SCAN single point with Bader charges (10 atoms, 432 k-points): 39 s on 4 vCPUs (AMD EPYC)."]}}